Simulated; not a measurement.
{"fragment": "CH3C(C)CHC(C)C", "formula": "C7H4", "face": "Ru(0001)", "about": "Part of a network of reactions for the thermal atomic layer deposition of Ru on itself. The slab was cut from the crystal at rev-vdW-DF2's lattice (a = 2.711, c = 4.276 Å), and is 6.4 Å thick, with its lowest 50% of atoms held. In rev-vdW-DF2's tests of this slab with Cl, CO and an adatom, a finer k-mesh than the energies' moved an energy of adsorption by up to 0.01 eV (0.5%), a wider cell (where the site was the same) by 0.01 eV (0.6%), and more held layers by 0.07 eV (3.3%), where the percentages are of those energies' mean size.", "method": "Plane-wave PAW DFT. rev-vdW-DF2 made the structures and vibrations, from starts that learned potentials proposed, and r²SCAN+rVV10, optB88-vdW and RPBE are single points on those structures. optB88-vdW is close kin to rev-vdW-DF2, so their agreement shows little, and RPBE has no dispersion, so it binds large fragments too weakly. A star marks what is adsorbed. Each fragment is alone in its cell on a clean face, where a film that grows is crowded and rough. Energies are electronic, with no zero-point energy unless they say so. The slab is Ru64, with its lowest 32 atoms held, in a cell of 1.02 nm² by 25 Å, with a dipole correction. Its k-mesh is 2×2 shifted for structures and 3×3 shifted for energies, which are extrapolated from a Gaussian smearing of 0.2 eV. Each energy had a search for lower electronic states. rev-vdW-DF2's also tested for a magnet, and the other methods have spin only where it found one. Free molecules and solids were relaxed in rev-vdW-DF2 too, in cells and meshes of their own, and each method has one cutoff for them and the slab. Atoms count as bonded within 1.22 times the sum of their covalent radii plus 0.1 Å, and hollows of different stacking aren't told apart. Wavenumbers are with the slab held still, so by the reduced mass the stretch of a bond to one of its atoms is too low, by up to about half where that atom is much the lighter.", "search": "The learned potential PET-MAD relaxed 112 starts, which were made by docking it at random sites. It then tried 96 changes to the lowest. Another learned potential relaxed 144 more starts. DFT relaxed 2 of the proposed structures.", "known_errors": ["Against 9 binding energies of H, O and small molecules on Ru, Rh and Ir, derived from measurements, the mean absolute error was 0.33 eV (29% of the mean size) in rev-vdW-DF2, 0.49 (43%) in r²SCAN+rVV10, 0.33 (29%) in optB88-vdW and 0.29 (25%) in RPBE. In rev-vdW-DF2, all of them were too strong. RPBE's error is mostly that of NH₃ and two alkanes, which it binds too weakly or not at all. In rev-vdW-DF2, 7 differences between them of over 0.2 eV (0.61 on average) were 25% off, and 100% had the right sign. So rev-vdW-DF2 missed our pass mark (0.2 eV and 25%, with differences under 50% off and 85% right in sign). Trends between faces are barely tested. No measured case had a halogen, a precursor or a large ligand, or was on Mo or a compound.", "A random 75 early fragments were searched again, about three times as hard and from another seed. In rev-vdW-DF2 that found a state over 0.1 eV lower (3% of a mean formation energy) in 6 of them, by at most 0.8 eV. The larger ones among them had had about 50 to 65 starts on PET-MAD, where later ones have 112."], "first_starts_that_became_something_else_on_PET-MAD": {"CH3C(C)CHCCC*": 12, "cyclo[C(CH3)CCH(C(C)2)]*": 2, "cyclo[C(CHC(C)(CH3))CC]*": 2, "cyclo[C(C)CCC(CH3)CH]*": 1, "others": 1}, "formation_energy_eV": {"reaction": "7 CH4(g) → CH3C(C)CHC(C)C* + 12 H2(g)", "rev-vdW-DF2": 6.78, "r²SCAN+rVV10": 7.57, "optB88-vdW": 7.03, "RPBE": 9.22, "range": "2.44 eV, 32% of their mean size (0.79 eV without RPBE)", "signs": "agree"}, "in_rev-vdW-DF2": {"bonded": "C to 3 Ru (×3); C to 1 Ru (×2)", "bonds_to_the_slab_Å": {"C1–Ru(s)": [2.06, 2.06, 2.08], "C2–Ru(s)": [2.07], "C3–Ru(s)": [1.97, 2.02, 2.13], "C6–Ru(s)": [2.25], "C7–Ru(s)": [2.0, 2.04, 2.09]}, "own_bonds_Å": {"C1–C2": 1.51, "C2–C3": 1.46, "C2–C4": 1.47, "C4–C6": 1.45, "C6–C7": 1.44, "C6–C8": 1.51}, "bader_charge_e": -1.44, "bader_charges_e": {"C1": -0.48, "C2": -0.07, "C3": -0.45, "C4": -0.07, "C6": -0.05, "C7": -0.48, "C8": 0.03}, "work_function_eV": {"clean": 5.3, "with_it": 4.8}, "d_band_centre_of_the_bonded_atoms_when_clean_eV": -1.46, "largest_move_of_a_slab_atom_Å": 0.17, "wavenumbers_cm-1": "127 163 191 222 280 305 371 460 470 490 522 545 573 598 654 682 831 896 899 984 1000 1027 1155 1203 1267 1344 1356 1414 1428 2921 2984 3007 3012", "poses_and_their_eV_above_it_on_the_structures_mesh": [["C to 3 Ru (×3); C to 1 Ru (×2)", 0.0], ["C to 3 Ru (×3); C to 1 Ru", 0.41]], "structure_Å": "C1 0.00 0.00 1.34; C2 -0.19 1.40 1.89; C3 -1.36 2.03 1.29; C4 0.92 2.29 2.25; H5 1.79 1.82 2.73; C6 0.90 3.74 2.26; C7 0.03 4.46 1.36; C8 1.80 4.46 3.24; H9 2.00 5.49 2.90; H10 2.76 3.93 3.36; H11 1.31 4.51 4.22; Ru(s) -1.34 -0.98 0.13; Ru(s) 1.41 -0.95 0.14; Ru(s) 0.07 1.40 -0.16; Ru(s) -2.75 1.32 0.08; Ru(s) -1.38 3.71 0.16; Ru(s) 1.48 3.66 0.09; Ru(s) 0.04 6.07 0.13"}, "run_times": ["a search for a fragment's poses with the learned potential PET-MAD (75 atoms): 485 s on 16 vCPUs (AMD EPYC).", "relaxations with a learned potential, and not DFT (75 atoms): 22 s on one shared H100.", "rev-vdW-DF2 relaxation of a slab, 3 runs (64 to 75 atoms): 29 to 79 s each on 16 vCPUs (AMD EPYC).", "rev-vdW-DF2 single point on a slab, with a search for lower electronic states, 3 runs (64 to 75 atoms): 18 to 319 s each on 16 vCPUs (AMD EPYC).", "r²SCAN+rVV10 single point on a slab, with a search for lower electronic states, 2 runs (64 to 75 atoms): 115 to 139 s each on 16 vCPUs (AMD EPYC).", "optB88-vdW single point on a slab, with a search for lower electronic states, 2 runs (64 to 75 atoms): 35 to 51 s each on 16 vCPUs (AMD EPYC).", "RPBE single point on a slab, with a search for lower electronic states, 2 runs (64 to 75 atoms): 31 to 40 s each on 16 vCPUs (AMD EPYC).", "rev-vdW-DF2 force constants of an adsorbate by finite differences in the DFT code, 2 runs (75 atoms): 387 to 452 s each on 16 vCPUs (AMD EPYC)."]}